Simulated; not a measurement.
{"formula": "Y3PdTe2", "space_group": "C2/m", "property": "band gap", "method": {"name": "HSE06, without phonons or spin–orbit coupling", "program": "dft", "known_error": "In our tests HSE06 closed several narrow gaps, of up to 0.3 eV, and an optical one of 0.75 eV. A zero can also be false where the real crystal has a lower symmetry."}, "notes": ["The calculation keeps the crystal's symmetry, so it could miss a gap that needs orbitals or charges to order, or atoms to pair."], "values": {"band_gap_eV": 0.0, "band_gap_with_spin_orbit_eV": null}, "structure": {"cell": {"a": 7.264, "b": 12.643, "c": 7.643, "beta": 108.78}, "sites": [["Y", "4i", 0.2852, 0, 0.7799], ["Y", "8j", 0.2448, 0.3217, 0.7732], ["Pd", "4g", 0, 0.3302, 0], ["Te", "2a", 0, 0, 0], ["Te", "2d", 0, 0.5, 0.5], ["Te", "4h", 0, 0.1569, 0.5]], "relaxed_in": "r²SCAN+rVV10", "starting_structure": "a calculated one from the Alexandria database"}, "ground_state": {"method": "r²SCAN+rVV10", "program": "dft", "energy_above_hull_meV_per_atom": 44, "band_gap_eV": 0.0, "band_gap_with_spin_orbit_eV": 0.0, "magnetic_order": "none"}, "notes_on_the_results": {"notes": ["HSE06 with spin–orbit coupling wasn't run, since so plain a metal would have no gap with it either."]}, "run_times": {"this_property": ["HSE06 single point with band energies (12 atoms, 45 k-points, bands at 10 k-points): 43 s on 16 vCPUs (AMD EPYC).", "HSE06 single point (12 atoms, 45 k-points): 30 s on 16 vCPUs (AMD EPYC).", "Together these used 19 vCPU-minutes."]}}